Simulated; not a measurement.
{"formula": "LiV3Cl8", "space_group": "R-3m", "property": "band gap", "method": {"name": "HSE06, without phonons or spin–orbit coupling", "program": "The DFT code, with its own PAW data", "known_error": "In our tests on 44 magnetic insulators of 3d metals, HSE06 missed the measured gap, mostly an edge of absorption, by 0.7 eV on average, and was usually too wide."}, "notes": ["HSE06 can hold up moments and open a false gap in a compound that is really a metal, as many with one d electron or a mixed valence are.", "The remaining notes are on the crystal's structure and ground state.", "r²SCAN+U+rVV10 can choose the wrong magnetic order, or give one to a crystal that really has none."], "caution": "The crystal's structure or ground state is in some doubt; see the notes after the results.", "structure": {"cell": {"a": 7.179, "c": 17.241}, "sites": [["Li", "3a", 0, 0, 0], ["V", "9e", 0.5, 0, 0], ["Cl", "6c", 0, 0, 0.2529], ["Cl", "18h", 0.1613, 0.8387, 0.5894]], "relaxed_in": "r²SCAN+U+rVV10 (U = 1 eV on V)", "starting_structure": "a guess, made by putting other elements into another crystal's structure, and relaxing or resizing it with learned potentials"}, "values": {"band_gap_eV": 0.29, "gap_type": null, "least_direct_gap_eV": null, "sizes_of_the_largest_moments_within_atomic_spheres_μB": {"V": 2.56}}, "ground_state": {"method": "r²SCAN+U+rVV10", "program": "dft", "energy_above_hull_meV_per_atom": 0, "band_gap_eV": 0.0, "magnetic_order": "ferromagnetic", "kind_of_order_is_decided_in_this_method": false}, "notes_on_the_results": {"notes": ["By itself the majority spin has a gap of 0.29 eV, and the minority spin one of 4.62.", "The band edges were sought over the whole zone, but the least direct gap wasn't.", "HSE06's state is the lowest that the DFT code found in a search among other orbitals, spin states and valences, in the ground state's cell and magnetic order.", "It lies 0.7 meV per atom below the state that HSE06 reaches without a search, which over the whole zone has no gap, or one under 0.05 eV.", "So the result hangs on a very small difference in energy.", "Atoms of V whose moments are alike in size in r²SCAN+U+rVV10, at about 2.27 μB, have from 2.03 to 2.56 μB in it.", "Its electrons have less symmetry than the structure, which wasn't relaxed in that state.", "A distortion would probably widen the gap.", "The search can miss a lower state, and doesn't try orders of the charges or orbitals that need a larger cell.", "The gap is from a k-mesh of 64 points, and changes by under 1% on one of 216.", "The remaining notes are on the crystal's structure and ground state.", "The crystal's relaxation began in space group C2/m with 12 atoms in the primitive cell, and ended within 0.03 Å of the higher symmetry of space group R-3m.", "The magnetic order is undecided, since the lowest states are too close to rank with confidence.", "The ground state's Fermi level lies about 0.2 eV below a gap of about 2.4 eV, with 1 hole between them for every 12 atoms.", "The crystal comes out as a metal with its U, which suits insulators: a U favours moments, and an order of charges or orbitals that would open a gap can be missed."]}, "run_times": {"this_property": ["HSE06 single point (12 atoms, 4×4×4 k-mesh, spin-polarised): 20 s on 16 vCPUs (Intel Xeon).", "HSE06 search for a lower state of the electrons (12 atoms, 4×4×4 k-mesh, spin-polarised): 4.2 min on 16 vCPUs (Intel Xeon).", "HSE06 single point with a search for the band edges (12 atoms, 4×4×4 k-mesh, spin-polarised): 28 s on 16 vCPUs (Intel Xeon).", "HSE06 single point with a search for the band edges, on a denser k-mesh (12 atoms, 6×6×6 k-mesh, spin-polarised): 82 s on 16 vCPUs (Intel Xeon).", "HSE06 single point, repeated for the band edges of the state without a search (12 atoms, 4×4×4 k-mesh, spin-polarised): 27 s on 16 vCPUs (Intel Xeon).", "HSE06 single point for the band edges of the state without a search (12 atoms, 4×4×4 k-mesh, spin-polarised): 51 s on 16 vCPUs (Intel Xeon).", "Together these used 2.0 vCPU-hours."]}}